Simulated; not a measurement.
{"formula": "InAs", "space_group": "P6_3mc", "property": "Pockels effect", "method": {"name": "r²SCAN perturbation theory for χ⁽²⁾, the Raman tensors and the Born charges, and r²SCAN+rVV10 finite displacements for the vibrations at Γ, in a clamped cell at 0 K and at low optical frequency", "program": "The DFT code, with our own scripts for combining those by Veithen, Gonze and Ghosez's formula", "known_error": "The error of these figures isn't known, since our tests against measurement counted no such run."}, "caution": "Some of these results are doubtful; see the notes after them.", "values": {"largest_r_pm_per_V": null, "largest_n3r_pm_per_V": null, "largest_n3r_over_the_permittivity_along_the_field_pm_per_V": null}, "structure": {"cell": {"a": 4.291, "c": 7.054}, "sites": [["In", "2b", "1/3", "2/3", 0], ["As", "2b", "1/3", "2/3", 0.3742]], "relaxed_in": "r²SCAN+rVV10", "starting_structure": "a calculated one from the Open Quantum Materials Database"}, "ground_state": {"method": "r²SCAN+rVV10", "program": "dft", "energy_above_hull_meV_per_atom": 7, "magnetic_order": "none"}, "notes_on_the_results": {"notes": ["This run failed a check, so its figures are only in these notes, as calculated, and aren't given as values. In r²SCAN+rVV10 the gap is only 0.18 eV, which is too small for us to rely on a response of third order. In r²SCAN+rVV10 the least direct gap is only 0.18 eV, which is too small for us to rely on a response of third order. The program's own bound on the numerical error of its third-order response, in r²SCAN, stayed over a quarter of the largest entry on the meshes that were tried. In r²SCAN+rVV10 the least direct gap is only 0.18 eV, which is too small for us to rely on the response to a field.", "The electrons' response keeps r²SCAN's own gap, which is about 0.2 eV on its k-mesh, though a mesh can miss the band edges. The cell is clamped, as above its acoustic resonances, so the part that a piezoelectric strain adds is left out.", "r in pm/V, with its electrons' and its ions' parts in brackets, and x along a and z along c: r₃₃ = −12.9 (−15.2, +2.28), r₁₃ = −9.15 (−6.41, −2.74), r₅₁ = −7.74 (−6.37, −1.37), and symmetry gives the rest.", "The largest coefficient for any polarisation of the light and direction of the field is 13.7 pm/V, for light polarised at θ = 31° from z, at any φ, and a field at θ = 30° and at the light's φ. The clamped permittivity along that field is 15.6.", "Of that coefficient, taken as positive, the electrons give +13.9 pm/V and the ions −0.19. The ions' largest parts come from the vibrations at 212 cm⁻¹ (−0.80 pm/V, with its kinetic energy 61% on As and 39% on In) and 215 cm⁻¹ (+0.61 pm/V, with 61% on As and 39% on In).", "The electrons' refractive index n at low frequency is 3.552 for light polarised across c and 3.563 along it. A field E changes the refractive index n by −n³rE/2.", "The product n³r reaches 620 pm/V, for about the same light and field as r.", "The ratio of n³r to the clamped permittivity along the field reaches 39.8 pm/V, for about the same light and field as r.", "The k-points, the basis and the real-space grids leave an error of up to about 48% of the largest entry of χ⁽²⁾ or of the Raman tensors. That is the program's own bound, whose part from the k-points was 2 to 25 times the true error in our tests.", "The remaining notes are on the crystal's structure and ground state.", "The crystal lies 7 meV per atom above another structure of this formula, a measured one (COD 1537448) in space group F-43m.", "In r²SCAN+rVV10, a gap as narrow as this crystal's is often half the real one, or less."]}, "run_times": {"this_property": ["r²SCAN DFPT Raman tensors and χ⁽²⁾ with their ground state, 2 runs (4 atoms): 12 min (144 k-points, 1,568-point k-mesh for the field's response in a reduced basis) and 16 min (245 k-points, 3,240-point k-mesh for the field's response in a reduced basis) on 16 vCPUs.", "r²SCAN+rVV10 finite-difference Γ-point phonons with their ground state (4 atoms, 486 k-points): 20 s on 16 vCPUs (AMD EPYC).", "r²SCAN DFPT permittivity and Born charges with their ground state (4 atoms, 486 k-points, 3,240-point k-mesh for the field's response in a reduced basis): 4.8 min on 4 vCPUs (AMD EPYC).", "Together these used 7.9 vCPU-hours."]}}